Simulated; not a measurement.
{"formula": "KMgRuCl6", "space_group": "P312", "property": "Mössbauer parameters", "of": {"nucleus": "99Ru"}, "method": {"name": "r²SCAN+rVV10", "program": "dft", "known_error": "In our tests its isomer shifts missed 11 measured ones by 0.06 mm/s on average, of a range of 1.9."}, "notes": ["The parameters are for atoms at rest. Velocities are for the γ ray of 89.4 keV. The coupling is eQVzz, for the excited level's tabulated quadrupole moment Q of +231 mb (Stone, IAEA, INDC(NDS)-0833, 2021).", "The hyperfine field rests on the calculated magnetic order, leaves out its orbital and dipolar parts, which can be as large, and isn't given as a value. In our tests on two oxides, with parallel spins, it was 0.9 and 2.9 times the measured one.", "The isomer shift is against Ru metal, from the density at the nucleus by a straight line that is fitted to the measured shifts of 11 sites. Four of those are complex ions, which we calculated in salts of our own choice. We haven't compared this nucleus's calculated couplings with measured ones.", "The gradients are those of the magnetic state, whose order, uneven filling of the orbitals or slight distortion can give a site a gradient or an asymmetry that the structure's symmetry forbids.", "The gradient at Ru depends on how its open d shell is filled, which spin–orbit coupling, left out here, can change. In our tests on four salts of Fe with nearly degenerate d orbitals, the splittings were mostly 1.6 to 3 times too large.", "The remaining notes are on the crystal's structure and ground state.", "Without a U, the gap in r²SCAN+rVV10 of a compound with moments on an open d shell can be several times too narrow.", "r²SCAN+rVV10 can choose the wrong magnetic order, or give one to a crystal that really has none."], "caution": "The crystal's structure or ground state is in some doubt; see the notes after the results.", "values": {"sites": {"Ru": {"isomer_shift_mm_per_s": -0.66, "quadrupole_coupling_mm_per_s": 1.31, "Vzz_1e21_V_per_m2": 17.0, "asymmetry": 0.69, "Vzz_axis": "at 48° to its shortest bond (to Cl)", "contact_hyperfine_field_T": null}}}, "structure": {"cell": {"a": 6.279, "c": 6.85}, "sites": [["K", "1a", 0, 0, 0], ["Mg", "1d", "1/3", "2/3", 0.5], ["Ru", "1f", "2/3", "1/3", 0.5], ["Cl", "6l", 0.3731, 0.014, 0.2983]], "relaxed_in": "r²SCAN+rVV10", "starting_structure": "a calculated one from the Alexandria database"}, "ground_state": {"method": "r²SCAN+rVV10", "program": "dft", "energy_above_hull_meV_per_atom": 29, "magnetic_order": "antiferromagnetic", "kind_of_order_is_decided_in_this_method": false}, "notes_on_the_results": {"notes": ["At Ru the calculation gives a contact hyperfine field of size 19.7 T.", "By Löwdin's projections, Ru's d orbitals hold 6.77 electrons, and dxy + dx²−y² − (dxz + dyz)/2 − dz² is +0.52, with z along the axis of Vzz. These counts move charge from anions to cations, so they compare only between sites with like neighbours, and to about 0.03 electron. A positive imbalance makes Vzz more positive, but uneven p orbitals, which aren't counted, often outweigh it.", "The remaining notes are on the crystal's structure and ground state.", "The magnetic order is undecided, since the lowest states are too close to rank with confidence.", "In its magnetic order, a distortion strains the crystal by up to 0.4% and shifts atoms by up to 0.03 Å, which is averaged out in the structure that is given.", "The ground state leaves out spin–orbit coupling, which is strong on Ru, and can change or remove the moments, and with them the order and any gap."]}, "run_times": {"this_property": ["r²SCAN+rVV10 single point with electric field gradients (36 atoms, 48 k-points, spin-polarised): 6.1 min on 16 vCPUs (Intel Xeon).", "r²SCAN+rVV10 single point (36 atoms, 48 k-points, spin-polarised): 3.0 min on 16 vCPUs (Intel Xeon).", "Together these used 2.4 vCPU-hours."]}}